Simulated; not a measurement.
{"formula": "ScFePd6", "space_group": "P4/mmm", "property": "optical response and colour of a metal", "method": {"name": "r²SCAN", "program": "dft", "known_error": "In our tests on 21 metals, its reflectance near 633 nm missed the measured one by 4 percentage points in the median, but by 19 to 28 in copper, TiN and AuAl₂, and in an earlier test by 38 in VN."}, "notes": ["The spectrum is that of independent particles, without local fields or spin–orbit coupling. The free electrons' damping isn't calculated, but taken as 0.1 eV. The transitions between bands are smeared by 0.1 eV, and their lifetimes, which would smooth peaks and dips, are left out.", "A reflectance is a flat surface's at normal incidence, and the colour is that of its mirror reflection in daylight. They and ε are means over polarisations. The film is free-standing and has that mean ε, and the sunlight is AM1.5G. The sphere is far smaller than the wavelength, and a value for a range is a mean over photon energy. The dip is the lowest clear local minimum from 390 to 750 nm, and its place is only rough.", "These are the figures of the magnetic order that is given, and can change much with that order. The plasma energy and colour can be far off if the moments are false.", "The lowest plasmon is taken as the first energy at which ε₁ rises through zero with an ε₂ under 2, or under 5 if that zero is sharp. The strongest peak of energy loss can lie far higher. Over 8 eV ε₁ often grazes zero, so the plasmon can be many eV wide, and another zero could have counted. Its energy hasn't been tested against measurement.", "The remaining notes are on the crystal's structure and ground state.", "r²SCAN puts the magnetic metals Cr, Fe and Co too low in energy beside many of their compounds, so one that has been made can seem unstable, most of all where that element is among its competing phases.", "r²SCAN can give a metal moments that are too large, or that the real one lacks, and can choose the wrong order."], "values": {"unscreened_plasma_energy_of_free_electrons_eV": 4.18, "least_unscreened_plasma_energy_over_polarisations_eV": 3.85, "polarisation_of_plasmon_and_onset": "across c", "lowest_plasmon_eV": 8.79, "interband_onset_eV": null, "reflectance_percent": {"450 nm": 64, "550 nm": 57, "633 nm": 51, "650 nm": 51}, "permittivity_at_633_nm": {"ε1": 5.8, "ε2": 21}, "dip_in_reflectance": {"wavelength_nm": 630, "reflectance_percent": 50}, "interband_ε2": {"0.5 eV": 44, "0.75 eV": 39, "1 eV": 39, "1.25 eV": 37, "1.5 eV": 33, "2 eV": 21, "3 eV": 18, "5 eV": 6.6}, "colour_CIELAB": {"L*": 80, "a*": -2, "b*": -7, "C*": 7}, "sunlight_absorbed_by_an_opaque_piece_percent": 39, "daylight_through_a_10_nm_film_percent": 16, "width_of_hyperbolic_range_eV": 0.0, "absorption_of_a_small_sphere_in_water_um2_per_um3": {"400 to 700 nm": 10, "700 to 1350 nm": 4.4}, "mean_interband_ε2_from_800_to_2500_nm": 38}, "structure": {"cell": {"a": 3.918, "c": 7.84}, "sites": [["Sc", "1a", 0, 0, 0], ["Fe", "1b", 0, 0, 0.5], ["Pd", "1c", 0.5, 0.5, 0], ["Pd", "1d", 0.5, 0.5, 0.5], ["Pd", "4i", 0, 0.5, 0.2589]], "relaxed_in": "r²SCAN", "starting_structure": "a calculated one from the Alexandria database"}, "ground_state": {"method": "r²SCAN", "program": "dft", "energy_above_hull_meV_per_atom": 13, "magnetic_order": "ferromagnetic"}, "notes_on_the_results": {"notes": ["The free electrons' plasma energy is 4.18 eV (4.3 across c and 3.9 along c). The plasmon is given for light polarised across c, where the crystal conducts best. That polarisation's ε₁ first rises through zero at 0.77 eV, but with an ε₂ of 43 that is too damped to count as a plasmon. The lowest zero that is sharp, or has little loss, is the plasmon at 8.79 eV.", "Up to 8 eV, the mean ε₂ of the transitions between bands has a local peak of 30 at 2.4 eV. For light polarised across c, the ε₂ of the transitions between bands is already over 1 at 0.3 eV, the lowest energy that is looked at, so no onset is given. A clear window, in which it stays under 1 just above the plasmon, is looked for only where the plasmon lies under 5 eV.", "Between 0.5 and 5 eV, a small sphere of it in water absorbs with its most prominent peak at 1.88 eV, where its cross-section for each volume is 9.0 μm² per μm³ and ε is 2.1 + 20i for the polarisation that absorbs most. By 5 eV that cross-section has risen further, to 80. The sphere's plasmon needs ε₁ near −3.5 and a small ε₂.", "From 2.38 eV to 2.52 eV, ε₁ is negative for one polarisation and positive for another, and that is the widest of several such stretches. But to count as hyperbolic it has to be larger in size than ε₂ in both, and no such range is 0.05 eV wide. Within that stretch it comes nearest at 2.43 eV, where ε is −2.0 + 28i across c and 2.1 + 32i along c."]}, "run_times": {"this_property": ["r²SCAN single point with independent-particle optics (8 atoms, 784 k-points, 196-point k-mesh for the optics, 149 bands, k·p interpolation between the k-points, spin-polarised): 3.5 min on 4 vCPUs (AMD EPYC)."]}}